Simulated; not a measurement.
{"formula": "Hf2PdSi2", "space_group": "Immm", "property": "plasma frequency and Fermi velocity", "method": {"name": "r²SCAN", "program": "The DFT code and BoltzTraP2 26.3.1", "known_error": "In our tests on 28 metals, its plasma frequencies missed the measured ones by 13% in the median and were mostly too high, most of all in the magnets Fe and FeSn, at 1.7 and 2.6 times the measured."}, "notes": ["BoltzTraP2 interpolated the bands from 372 irreducible k-points. The sums over the Fermi surface are at 300 K, without spin–orbit coupling. The plasma frequency is Drude's, unscreened. All electrons are taken to have one mean free path λ, which isn't calculated. Correlations that make electrons heavier are left out."], "structure": {"cell": {"a": 3.793, "b": 5.371, "c": 8.087}, "sites": [["Hf", "4i", 0, 0, 0.2962], ["Pd", "2b", 0, 0.5, 0.5], ["Si", "4g", 0, 0.2812, 0]], "relaxed_in": "r²SCAN", "starting_structure": "a calculated one from the Alexandria database"}, "values": {"plasma_frequency_eV": 4.59, "rms_fermi_velocity_1e5_m_per_s": 5.33, "resistivity_times_mean_free_path_1e-16_ohm_m2": 12.9, "lowest_plasma_frequency_eV": 3.84, "highest_plasma_frequency_eV": 5.05, "resistivity_times_mean_free_path_along_best_axis_1e-16_ohm_m2": 10.7, "resistivity_times_mean_free_path_along_worst_axis_1e-16_ohm_m2": 17.1}, "ground_state": {"method": "r²SCAN", "program": "dft", "energy_above_hull_meV_per_atom": 47, "magnetic_order": "none"}, "notes_on_the_results": {"notes": ["The plasma frequency is 5.05 eV along a, 4.78 along b and 3.84 along c, with a root mean square of 4.59. On their own k-mesh, these sums have 0.47 states per eV and atom at the Fermi level.", "The resistivity times λ is 10.7 × 10⁻¹⁶ Ω m² along a, 12.4 along b and 17.1 along c, with a harmonic mean of 12.9."]}, "run_times": {"this_property": ["r²SCAN single point with band energies, 3 runs (5 atoms, 576 k-points): from 19 s (bands at 152 k-points) to 29 s (bands at 372 k-points) on 4 vCPUs (Intel Xeon), summing to 69 s.", "BoltzTraP2, band interpolation and Boltzmann transport, 2 runs (5 atoms, 4 bands): 6 s (152 irreducible k-points) and 6 s (372 irreducible k-points) on 4 vCPUs (AMD EPYC).", "Together these used 5.4 vCPU-minutes."]}}